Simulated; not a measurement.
{"formula": "Sc2Rh5Sb", "space_group": "Pbam", "property": "Bader charges", "method": {"name": "r²SCAN, with Bader's analysis of the density", "program": "our DFT code", "known_error": "In our tests on over 100 crystals, our DFT code's and VASP's mean charges of an element differed by 0.01 e in the median, and by about 0.3 e at most, in perchlorates, where our DFT code's match a calculation with all the electrons."}, "notes": ["Sites are numbered by element in the order of the structure's list, and are given only where an element's atoms differ by 0.05 e or more.", "A Bader charge is not an oxidation state: in a salt it's usually smaller, and in an alloy it also counts how the atoms share the space.", "Our own script averages the atoms' charges, and gives any maximum of the density on a bond between two like atoms of a non-metal or metalloid to those atoms.", "Electrons between the atoms, as in an electride, count as an atom's unless the density has a maximum there.", "The values leave out spin–orbit coupling."], "values": {"mean_charges_e": {"Sc": 1.6, "Rh": -0.7, "Sb": 0.28}, "charges_of_unlike_sites_e": {"Rh1": -0.7, "Rh2": -0.75, "Rh3": -0.65}, "mean_basin_volumes_Å3": {"Sc": 9.5, "Rh": 17.6, "Sb": 17.4}}, "structure": {"cell": {"a": 5.52, "b": 10.921, "c": 4.126}, "sites": [["Sc", "4g", 0.1815, 0.1413, 0], ["Rh", "2b", 0, 0, 0.5], ["Rh", "4g", 0.199, 0.3864, 0], ["Rh", "4h", 0.0598, 0.7481, 0.5], ["Sb", "2d", 0, 0.5, 0.5]], "relaxed_in": "r²SCAN", "starting_structure": "a calculated one from the Alexandria database"}, "ground_state": {"method": "r²SCAN", "program": "our DFT code", "energy_above_hull_meV_per_atom": 0, "magnetic_order": "none"}, "run_times": {"this_property": ["Our DFT code, r²SCAN single point with Bader charges (16 atoms, 378 k-points): 23 s on 16 vCPUs (AMD EPYC)."]}}